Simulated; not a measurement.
{"formula": "NaHg2TcO4", "space_group": "I-4m2", "property": "effective masses", "method": {"name": "r²SCAN+rVV10 without spin–orbit coupling or phonons, as the bare bands' conductivity masses, averaged over each edge's carriers at 300 K", "program": "The DFT code and BoltzTraP2 26.3.1"}, "notes": ["A carrier's mass is the harmonic mean over directions.", "The distance to the next band is the least at one k-point, among the states within 0.1 eV of the edge.", "Coordinates of k are in the reciprocal axes of the conventional cell.", "The remaining notes are on the crystal's structure and ground state.", "The gap in r²SCAN+rVV10 is typically 20 to 30% too narrow, by our tests."], "caution": "Some of these results are doubtful; see the notes after them.", "values": {"electron_mass_mₑ": 6.7, "electron_masses_by_direction_mₑ": {"in the ab plane": 9.7, "along c": 4.2}, "electron_density_of_states_mass_mₑ": 17, "effective_density_of_conduction_states_at_300_K_per_cm3": 1.8e+21, "conduction_bottom_at": "near k = (0.24, 0, 0)", "distance_to_the_next_conduction_band_eV": 0.0, "hole_mass_mₑ": 0.66, "hole_masses_by_direction_mₑ": {"in the ab plane": 0.61, "along c": 0.76}, "hole_density_of_states_mass_mₑ": 0.64, "effective_density_of_valence_states_at_300_K_per_cm3": 1.3e+19, "valence_top_at": "Γ", "distance_to_the_next_valence_band_eV": 2.36}, "structure": {"cell": {"a": 6.585, "c": 8.332}, "sites": [["Na", "2a", 0, 0, 0], ["Hg", "2b", 0, 0, 0.5], ["Hg", "2c", 0, 0.5, 0.25], ["Tc", "2d", 0, 0.5, 0.75], ["O", "8i", 0.2886, 0, 0.131]], "relaxed_in": "r²SCAN+rVV10", "starting_structure": "a calculated one from the Alexandria database"}, "ground_state": {"method": "r²SCAN+rVV10", "program": "dft", "energy_above_hull_meV_per_atom": 122, "magnetic_order": "none"}, "notes_on_the_results": {"notes": ["The conduction band comes within 0.02 eV of its bottom at Γ too."], "on_the_method": {"known_error": "We have no test on bands as narrow as its electrons', whose masses depend strongly on the functional, and whose real carriers often hop as small polarons, while in our tests the holes' masses of nine semiconductors were 13% off HSE06's."}}, "run_times": {"this_property": ["r²SCAN+rVV10 single point with band energies, 2 runs (8 atoms, 75 k-points): 9 s (bands at 1 k-point) and 10 s (bands at 40 k-points) on 4 vCPUs.", "r²SCAN+rVV10 single point with band energies, 4 runs (8 atoms, 75 k-points): from 12 s (bands at 165 k-points) to 36 s (bands at 320 k-points) on 16 vCPUs (Intel Xeon), summing to 82 s.", "BoltzTraP2, band interpolation and Boltzmann transport (8 atoms, 3 bands, 406 irreducible k-points): 4 s on 4 vCPUs (Intel Xeon).", "Together these used 23 vCPU-minutes."]}}